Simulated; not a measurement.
{"formula": "Gd4VO4Se4", "space_group": "C2/m", "property": "orbital make-up of the electronic states", "method": {"name": "r²SCAN, with Löwdin's projections of the states", "program": "our DFT code", "known_error": "In our tests on 61 crystals, our DFT code and VASP agreed within 0.05 eV on a centre and 1 point on a share nine times in ten, but another choice of orbitals often changes a share by 10 to 60% of itself, and typically moves a centre by 0.1 eV, or by 0.3 for an early metal's d and 0.7 for a metal's p."}, "notes": ["Our DFT code projects the states on free atoms' orbitals, made orthogonal by Löwdin's method, and our own script averages over energy, so counts and shares are approximate.", "A shell's centre is the mean energy of the middle 80% of its filled states, over all its element's atoms, and its marks are the means around their 10% and 90% points. Its count includes its share of the bonds, so a formally empty shell has one too.", "What a shell has below the lowest energy that is counted, as in the 2s bands of N, O and F, is left out, so its count can be short.", "r²SCAN puts Gd's filled 4f states about 3 eV too high, and its empty ones too low.", "Energies are from the valence-band top, and states are counted down to −12 eV. A shell may have gaps between its marks, so its centre is a mean and needn't be a level. Weight in a distant band can pull a mark far out, and the centre too.", "The shares of the highest filled and the lowest empty state are means over any states that are degenerate with them. Those within 0.3 eV can differ, since a flatter band nearby can outweigh that state.", "The rest of the states lies in shells that aren't named, such as most elements' outer s, or in no orbital, as between the atoms. Most metals' empty p shells aren't projected on, so their neighbours' counts and shares take in part of that weight.", "The d shell of Gd is wide enough to take in part of the neighbours' states, so its weight in the filled states can be too high.", "These states are calculated without spin–orbit coupling, which would split Gd 4f and Se 4p.", "The remaining notes are on the crystal's structure and ground state.", "r²SCAN can choose the wrong magnetic order, or give one to a crystal that really has none."], "caution": "The crystal's structure or ground state is in some doubt; see the notes after the results.", "values": {"filled_shells": {"Gd 5d": {"electrons_per_atom": 1.4, "centre_eV": -3.39, "lower_mark_eV": -7.3, "upper_mark_eV": -1.0}, "Gd 4f": {"electrons_per_atom": 7.1, "centre_eV": -4.12, "lower_mark_eV": -4.5, "upper_mark_eV": -3.6}, "V 3d": {"electrons_per_atom": 3.3, "centre_eV": -2.76, "lower_mark_eV": -5.6, "upper_mark_eV": -0.4}, "O 2p": {"electrons_per_atom": 4.8, "centre_eV": -3.92, "lower_mark_eV": -5.4, "upper_mark_eV": -1.9}, "Se 4p": {"electrons_per_atom": 4.7, "centre_eV": -1.73, "lower_mark_eV": -3.6, "upper_mark_eV": -0.4}}, "shares_within_0.3_eV_of_the_valence_band_top_percent": {"Se 4p": 74, "V 3d": 12, "Gd 5d": 6, "O 2p": 5, "Gd 4f": 1, "the rest": 2}, "shares_within_0.3_eV_of_the_conduction_band_bottom_percent": {"V 3d": 75, "O 2p": 13, "Se 4p": 5, "Gd 5d": 4, "Gd 4f": 1, "the rest": 2}, "shares_of_the_highest_filled_state_percent": {"Se 4p": 86, "O 2p": 6, "Gd 5d": 4, "Gd 4f": 1, "the rest": 3}, "shares_of_the_lowest_empty_state_percent": {"V 3d": 82, "O 2p": 11, "Gd 5d": 6}, "other_spins_edge_below_the_valence_band_top_eV": 0.03, "other_spins_edge_above_the_conduction_band_bottom_eV": 0.55, "top_and_bottom_have_opposite_spins": false}, "structure": {"cell": {"a": 15.911, "b": 3.774, "c": 9.574, "beta": 118.22}, "sites": [["Gd", "4i", 0.2228, 0, 0.3226], ["Gd", "4i", 0.4757, 0, 0.6705], ["V", "2a", 0, 0, 0], ["O", "4i", 0.0503, 0, 0.2162], ["O", "4i", 0.318, 0, 0.5917], ["Se", "4i", 0.1161, 0, 0.6327], ["Se", "4i", 0.3812, 0, 0.9836]], "relaxed_in": "r²SCAN", "starting_structure": "a calculated one from the Open Quantum Materials Database"}, "ground_state": {"method": "r²SCAN", "program": "our DFT code", "energy_above_hull_meV_per_atom": 0, "magnetic_order": "ferrimagnetic", "kind_of_order_is_decided_in_this_method": false}, "notes_on_the_results": {"notes": ["The remaining notes are on the crystal's structure and ground state.", "The magnetic order is undecided, since the lowest states are too close to rank with confidence.", "Without a U, the gap in r²SCAN of a compound with moments on an open d shell can be several times too narrow."]}, "run_times": {"this_property": ["Our DFT code, r²SCAN single point with density of states (13 atoms, 8×8×8 k-mesh, 16×16×16 k-mesh for the density of states, spin-polarised): 10 min on 16 vCPUs (Intel Xeon)."]}}